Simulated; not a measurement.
{"formula": "Ni2Pt", "space_group": "C2/m", "property": "orbital make-up of the electronic states", "method": {"name": "r²SCAN, with Löwdin's projections of the states", "program": "our DFT code", "known_error": "In our tests on 61 crystals, our DFT code and VASP agreed within 0.05 eV on a centre and 1 point on a share nine times in ten, but another choice of orbitals often changes a share by 10 to 60% of itself, and typically moves a centre by 0.1 eV, or by 0.3 for an early metal's d and 0.7 for a metal's p."}, "notes": ["Our DFT code projects the states on free atoms' orbitals, made orthogonal by Löwdin's method, and our own script averages over energy, so counts and shares are approximate.", "A shell's centre is the mean energy of the middle 80% of its filled states, over all its element's atoms, and its marks are the means around their 10% and 90% points. Its count includes its share of the bonds, so a formally empty shell has one too.", "Energies are from the Fermi level, and states are counted down to −12 eV. A shell may have gaps between its marks, so its centre is a mean and needn't be a level. Weight in a distant band can pull a mark far out, and the centre too.", "Densities of states are of both spins, and are converged to about 5%, except beside narrow peaks and in dips. Those at the Fermi level are averaged over about 0.1 eV, so beside a steep edge they take in its tail.", "The rest of the states lies in shells that aren't named, such as most elements' outer s, or in no orbital, as between the atoms. Most metals' empty p shells aren't projected on, so their neighbours' counts and shares take in part of that weight.", "These states are calculated without spin–orbit coupling, which would split Pt 5d.", "The remaining notes are on the crystal's structure and ground state.", "r²SCAN can give a metal moments that are too large, or that the real one lacks, and can choose the wrong order."], "structure": {"cell": {"a": 7.273, "b": 7.377, "c": 5.837, "beta": 108.65}, "sites": [["Ni", "4i", 0.0758, 0, 0.3348], ["Ni", "4i", 0.2492, 0, -0.0044], ["Ni", "8j", 0.1639, 0.2491, 0.663], ["Pt", "4g", 0, 0.2398, 0], ["Pt", "4i", 0.4056, 0, 0.658]], "relaxed_in": "r²SCAN", "starting_structure": "a calculated one from the Alexandria database"}, "values": {"filled_shells": {"Ni 3d": {"electrons_per_atom": 8.8, "centre_eV": -2.19, "lower_mark_eV": -4.4, "upper_mark_eV": -0.7}, "Pt 5d": {"electrons_per_atom": 9.0, "centre_eV": -3.94, "lower_mark_eV": -6.1, "upper_mark_eV": -1.0}}, "states_at_the_fermi_level_per_eV_per_atom": 1.01, "mean_states_per_eV_per_atom_in_ranges_from_the_fermi_level": {"−1.5 to 0 eV": 1.63, "−0.3 to 0 eV": 0.92, "0 to 0.3 eV": 1.06, "0 to 1.5 eV": 0.66}, "shares_at_the_fermi_level_percent": {"Ni 3d": 75, "Pt 5d": 17, "the rest": 8}, "states_at_the_fermi_level_per_eV_per_atom_of_its_element": {"Ni 3d": 1.14, "Pt 5d": 0.52}}, "ground_state": {"method": "r²SCAN", "program": "our DFT code", "energy_above_hull_meV_per_atom": 19, "magnetic_order": "ferromagnetic"}, "notes_on_the_results": {"notes": ["Within 1.5 eV of the Fermi level the density of states, per eV and atom and averaged over about 0.1 eV, is highest (2.42) at −1.35 eV. Within 1.5 eV of the Fermi level it is lowest (0.29) at the upper end of that range.", "The remaining notes are on the crystal's structure and ground state.", "Another structure of this formula, one from Alexandria in space group Cmcm, lies 12 meV per atom below the crystal."]}, "run_times": {"this_property": ["Our DFT code, r²SCAN single point with density of states (12 atoms, 7×7×7 k-mesh, 2,028-point k-mesh for the density of states, spin-polarised): 3.7 min on 16 vCPUs (Intel Xeon)."]}}